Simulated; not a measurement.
{"step": "CCCO* → C2* + CO*", "face": "Rh(211)", "about": "Part of a network of reactions for the thermal atomic layer deposition of Rh on itself. The slab was cut from the crystal at rev-vdW-DF2's lattice (a = 3.811 Å), and is 8.4 Å thick, with its lowest 50% of atoms held. It has (111) terraces three atoms wide, between (100) steps. In rev-vdW-DF2's tests of this slab with Cl, CO and an adatom, a finer k-mesh than the energies' moved an energy of adsorption by up to 0.02 eV (1.3%), a wider cell (where the site was the same) by 0.006 eV (0.4%), and more held layers by 0.03 eV (1.7%), where the percentages are of those energies' mean size. The clean slab has no moment in rev-vdW-DF2, but r²SCAN+rVV10 has a magnetic state that is 2 meV an atom lower, which isn't used.", "method": "Plane-wave PAW DFT in our DFT code. rev-vdW-DF2 made the structures and vibrations, from starts that learned potentials proposed, and r²SCAN+rVV10, optB88-vdW and RPBE are single points on those structures. optB88-vdW is close kin to rev-vdW-DF2, so their agreement shows little, and RPBE has no dispersion, so it binds large fragments too weakly. A star marks what is adsorbed. Each fragment is alone in its cell on a clean face, where a film that grows is crowded and rough. Energies are electronic, with no zero-point energy unless they say so. The slab is Rh72, with its lowest 36 atoms held, in a cell of 1.07 nm² by 25 Å, with a dipole correction. Its k-mesh is 2×2 shifted for structures and 3×3 for energies, which are extrapolated from a Gaussian smearing of 0.2 eV. Each energy had a search for lower electronic states. rev-vdW-DF2's also tested for a magnet, and the other methods have spin only where it found one. Wavenumbers are with the slab held still, so by the reduced mass the stretch of a bond to one of its atoms is too low, by up to about half where that atom is much the lighter. Reactants and products are each at their lowest found, and apart, from runs that aren't among those timed here. Atoms count as bonded within 1.22 times the sum of their covalent radii plus 0.1 Å, and hollows of different stacking aren't told apart.", "search": "The learned potential PET-MAD began 18 scans and 40 guesses with the bonds half made, and refined the lowest, which it also tried at 24 other places. Another learned potential climbed from 32 copies of the lowest tops. DFT tried 2 of the lowest paths, and a lower one may exist. Moves between sites and conformers are taken to be faster than the step. One calculator jumped between all these structures, which is the likely cause of any warning on its trajectory's energy.", "known_errors": ["Against 15 barriers of small molecules on Ru, Rh, Ir and NiAl, derived from measurements (three are those of functionals that match molecular beams, one of them RPBE), the mean absolute error was 0.41 eV (46% of the mean size) in rev-vdW-DF2, 0.50 (55%) in r²SCAN+rVV10, 0.35 (39%) in optB88-vdW and 0.16 (18%) in RPBE. On average rev-vdW-DF2 put the 7 from the gas 0.56 eV (77%) too low, the 5 splittings on the surface 0.29 eV (31%) too low and the 3 recombinations 0.28 eV (22%) too high. In rev-vdW-DF2, 29 differences between them of over 0.2 eV (0.87 on average) were 58% off, and 86% had the right sign. So rev-vdW-DF2 missed our pass mark (0.2 eV and 25%, with differences under 50% off and 85% right in sign). RPBE met it. Trends between faces are barely tested. No measured case had a halogen, a precursor or a large ligand, or was on Mo or a silicide.", "No measured case had B, Si, P, a bare cluster or a C–C scission, and the error in an energy of formation grows with each atom.", "A random 162 steps were searched again on PET-MAD alone, about three times as hard and from another seed. In rev-vdW-DF2 its top was over 0.1 eV lower (about 14% of a typical barrier) in 24, and that much higher in 11. Only 10 of the lower ones were converged saddles that lead to the products, and those were at most 0.5 eV lower.", "As a test of the program alone, VASP made r²SCAN+rVV10 single points on the same structures for 1099 steps of smaller fragments without spin. Its barriers differed from our DFT code's by a mean 0.004 eV (0.6% of their mean size), and by at most 0.03."], "outcome": "The top is a saddle that was converged on DFT's forces, with a negative curvature along its mode. DFT relaxations from its two sides gave the structures before and after it. Those could stop at 0.05 eV/Å, so either may be a shelf and no true minimum.", "top_above_the_reactants_eV": {"rev-vdW-DF2": 0.51, "r²SCAN+rVV10": 0.49, "optB88-vdW": 0.51, "RPBE": 0.52, "range": "0.03 eV, 6% of their mean size (0.02 eV without RPBE)"}, "reaction_energy_eV": {"rev-vdW-DF2": -0.76, "r²SCAN+rVV10": -0.89, "optB88-vdW": -0.75, "RPBE": -0.67, "range": "0.22 eV, 29% of their mean size (0.14 eV without RPBE)", "signs": "agree"}, "rates": {"about": "By transition-state theory, at kT/h over the highest in free energy of the top and the two sides, with no tunnelling, diffusion or count of equivalent paths. Where two fragments meet, a constant is per site, and is to be multiplied by both coverages. The adsorbate's atoms vibrate harmonically on a rigid slab, with imaginary modes and those under 50 cm⁻¹ raised to that, which understates the entropy of what is loosely bound.", "°C": [200, 300, 400], "forward": {"rev-vdW-DF2_zero_point_change_to_the_top_eV": -0.05, "rev-vdW-DF2_prefactor_over_the_top_at_300_°C_per_s": "1.4e+13", "log10_rate_constant_per_s": {"rev-vdW-DF2": [8.3, 9.2, 9.8], "r²SCAN+rVV10": [8.5, 9.4, 10.0], "optB88-vdW": [8.2, 9.1, 9.8], "RPBE": [8.1, 9.0, 9.7], "range": [0.4, 0.4, 0.3], "range_without_RPBE": [0.3, 0.3, 0.2]}}, "backward": {"rev-vdW-DF2_zero_point_change_to_the_top_eV": 0.0, "rev-vdW-DF2_prefactor_over_the_top_at_300_°C_per_s": "4.9e+12", "log10_rate_constant_per_s": {"rev-vdW-DF2": [-0.8, 1.6, 3.3], "r²SCAN+rVV10": [-1.9, 0.7, 2.4], "optB88-vdW": [-0.7, 1.7, 3.3], "RPBE": [0.0, 2.2, 3.8], "range": [1.9, 1.5, 1.4], "range_without_RPBE": [1.2, 1.0, 0.9]}}}, "in_rev-vdW-DF2": {"apart": {"CCCO*": "C to 3 Rh; C to 2 Rh; C to 1 Rh", "C2*": "C to 2 Rh; C to 3 Rh", "CO*": "C to 2 Rh"}, "along_the_path": {"before": {"eV_against_the_top_on_the_structures_mesh": -0.5, "parting_C2–C3_Å": 1.42, "bonded": "C to 3 Rh; C to 2 Rh; C to 1 Rh"}, "top": {"eV_against_the_top_on_the_structures_mesh": 0.0, "parting_C2–C3_Å": 1.87, "bonded": "C to 3 Rh; C to 2 Rh; C to 1 Rh"}, "after": {"eV_against_the_top_on_the_structures_mesh": -1.21, "parting_C2–C3_Å": 3.2, "bonded": "C to 3 Rh (×2); C to 2 Rh"}}, "at_the_top": {"bonds_to_the_slab_Å": {"C1–Rh(s)": [1.97, 2.06, 2.06], "C2–Rh(s)": [1.96, 2.12], "C3–Rh(s)": [1.88]}, "own_bonds_Å": {"C1–C2": 1.39, "C2–C3": 1.87, "C3–O4": 1.17}, "bader_charge_e": -0.67, "bader_charges_e": {"C1": -0.35, "C2": -0.23, "C3": 0.98, "O4": -1.07}, "work_function_eV": {"clean": 5.15, "with_it": 5.52}, "d_band_centre_of_the_bonded_atoms_when_clean_eV": -1.76, "largest_move_of_a_slab_atom_Å": 0.19, "wavenumbers_cm-1": "474i 47 135 338 359 378 391 409 484 575 1185 1900", "structure_Å": "C1 0.00 0.00 0.09; C2 -0.84 -0.87 0.78; C3 -0.20 -2.22 1.90; O4 0.10 -2.09 3.02; Rh(s) 0.87 -1.14 -1.38; Rh(s) -1.28 0.63 -1.40; Rh(s) 1.18 1.43 -0.57; Rh(s) -2.65 -1.11 0.08; Rh(s) -0.51 -2.88 0.17"}}, "run_times": ["a search for a fragment's poses with the learned potential PET-MAD (76 atoms): 621 s on 16 vCPUs (AMD EPYC).", "a search for a step's saddles with the learned potential PET-MAD (76 atoms): 920 s on 16 vCPUs (AMD EPYC).", "rev-vdW-DF2 search for a saddle and its ends in our DFT code, with the learned potential PET-MAD choosing the steps (76 atoms): 1,930 s on 16 vCPUs (Intel Xeon).", "rev-vdW-DF2 relaxation of a slab in our DFT code (72 atoms): 34 s on 16 vCPUs (AMD EPYC).", "rev-vdW-DF2 single point on a slab in our DFT code, with a search for lower electronic states, 3 runs (72 to 76 atoms): 25 to 371 s each on 16 vCPUs (AMD EPYC).", "r²SCAN+rVV10 single point on a slab in our DFT code, with a search for lower electronic states, 2 runs (72 to 76 atoms): 122 to 244 s each on 16 vCPUs (AMD EPYC, Intel Xeon).", "optB88-vdW single point on a slab in our DFT code, with a search for lower electronic states, 2 runs (72 to 76 atoms): 38 to 51 s each on 16 vCPUs (AMD EPYC).", "RPBE single point on a slab in our DFT code, with a search for lower electronic states, 2 runs (72 to 76 atoms): 29 to 139 s each on 16 vCPUs (AMD EPYC, Intel Xeon).", "searches for saddles and their ends with a learned potential, and not DFT (76 atoms): 49 s on one shared H100.", "rev-vdW-DF2 force constants of an adsorbate by finite differences in our DFT code (76 atoms): 1,699 s on 16 vCPUs (Intel Xeon)."]}